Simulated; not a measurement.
{"property": "segregation of a dopant, solute or vacancy to a planar fault", "host": "Ir", "host_structure": "fcc", "fault": "intrinsic stacking fault on (1 1 1)", "guest": "Mn on a site of Ir", "series": ["Guests on sites of Ir at the intrinsic stacking fault on (1 1 1) in fcc Ir"], "definition": "A segregation energy is that of the cell with the guest at a site, less that with it at the reference, 12.2 Å from the fault's middle. A negative one means that the fault binds the guest.", "method": "r²SCAN, with plane waves and PAW, in a fixed periodic cell of 132 sites, in which the faults lie 24 Å apart and the guest 9.4 Å from its images. The learned potential PET-MAD, which knows no charge, relaxed 15 starts, with the guest or its neighbours pushed off each site. r²SCAN relaxed every atom, from each ideal site, keeping each start's symmetry. The plane waves faded out smoothly about a cutoff of 570 eV, with Gaussian smearing of 0.2 eV, and energies are taken to zero width. It was relaxed on 4×4×1 k-points, and its energy is on 7×7×2. The DFT code's search for lower electronic states ran on each final structure, on the coarser mesh, and included magnetic ones. PBEsol and RPBE repeated the main sites as single points on r²SCAN's structures, at 360 and 360 eV. The structures were scaled by 0.996 for PBEsol and 1.011 for RPBE, which brings the pure host to that functional's own volume. There is no spin–orbit coupling, and no vibration or temperature. Neighbours are listed out to 3.32 Å, or to 1.22 times the nearest one's distance if that is more.", "known_errors": "No segregation energy has been checked directly. The changes that they imply in an intrinsic fault's energy missed their check against four measured alloys of Cu and Ag, with 5 to 10% of solute: all fell, as measured, but the median error was 75% (8 mJ/m²), and the three of Cu fell too far. Wider or longer cells, or denser k-meshes, moved the energies of ten substitutional solutes in nonmagnetic elemental metals by 0.005 eV (5%) on average, and at most by 0.02. Larger cells weren't tried in compounds. A search with three times the starts and no symmetry changed one of 13 cases drawn at random, none of them an interstitial, by over 0.01 eV. That was Ni in TiN, by 0.06, which can leave its site in several directions. A metal's expansion is an estimate, corrected by the finer mesh's stress and a guessed stiffness, and can differ by 0.05 Å from its relaxed structure's.", "doubts": ["Some of these results are doubtful; see the notes after them."], "segregation_energy_on_the_site_nearest_the_fault's_middle_eV": {"r2SCAN": -0.261, "PBEsol": -0.187, "RPBE": -0.193}, "agreement": "The methods agree on the sign. They span 0.074, or 35% of their mean size.", "sites": [{"height_ang": -1.12, "segregation_energy_eV": {"r2SCAN": -0.261, "PBEsol": -0.187, "RPBE": -0.193}, "r2SCAN": {"without_the_guest": {"stacking": "hexagonal", "neighbours_ang": "9 Ir at 2.718, 3 Ir at 2.741", "bader_charge_e": -0.02}, "neighbours_ang": "9 Ir at 2.713, 3 Ir at 2.721", "move_off_the_site_ang": 0.02, "bader_charge_e": 1.01, "moment_muB": 3.5, "segregation_on_the_coarser_mesh_eV": -0.306}}, {"height_ang": -3.34, "segregation_energy_eV": {"r2SCAN": -0.117, "PBEsol": -0.1, "RPBE": -0.093}, "r2SCAN": {"without_the_guest": {"stacking": "cubic", "neighbours_ang": "6 Ir at 2.715, 6 Ir at 2.719", "bader_charge_e": 0.02}, "neighbours_ang": "9 Ir at 2.702, 3 Ir at 2.718", "move_off_the_site_ang": 0.01, "bader_charge_e": 1.02, "moment_muB": 3.41, "segregation_on_the_coarser_mesh_eV": -0.131}}, {"height_ang": -5.55, "segregation_energy_eV": {"r2SCAN": 0.023}, "r2SCAN": {"without_the_guest": {"stacking": "cubic", "neighbours_ang": "3 Ir at 2.713, 9 Ir at 2.720", "bader_charge_e": 0.0}, "neighbours_ang": "9 Ir at 2.707, 3 Ir at 2.713", "move_off_the_site_ang": 0.0, "bader_charge_e": 1.0, "moment_muB": 3.4, "segregation_on_the_coarser_mesh_eV": 0.027}}, {"height_ang": -10.0, "segregation_energy_eV": {"r2SCAN": -0.011}, "r2SCAN": {"without_the_guest": {"stacking": "cubic", "neighbours_ang": "12 Ir at 2.719", "bader_charge_e": 0.0}, "neighbours_ang": "6 Ir at 2.706, 6 Ir at 2.713", "move_off_the_site_ang": 0.0, "bader_charge_e": 1.01, "moment_muB": 3.41, "segregation_on_the_coarser_mesh_eV": -0.013}}, {"height_ang": -12.22, "role": "the reference", "stands_at_eV": 0.0, "r2SCAN": {"without_the_guest": {"stacking": "cubic", "neighbours_ang": "12 Ir at 2.719", "bader_charge_e": 0.0}, "neighbours_ang": "6 Ir at 2.706, 6 Ir at 2.713", "move_off_the_site_ang": 0.0, "bader_charge_e": 1.01, "moment_muB": 3.41}}], "change_in_the_fault's_energy_for_each_percent_of_those_sites_mJ_per_m2": {"about": "It's an estimate for dilute guests spread at random, with no segregation. One part sums the energies on the 6 atomic planes of Ir nearest the fault, and is uncertain by about 1.7, from the reference alone. The other is from the clean fault's energies in the DFT code under biaxial strains of ±2%, as each per cent changes the lattice by −0.021%, taken as alike along all axes.", "r2SCAN": -17.4, "its_parts": {"from_the_sites": -17.8, "from_the_lattice": 0.4}}, "relaxation_volume_at_the_reference_from_the_cell's_pressure_r2SCAN_ang3": -0.9, "clean_fault_r2SCAN": {"energy_mJ_per_m2": 437, "expansion_along_the_normal_ang": 0.01, "volume_for_each_site_ang3": 14.22}, "perfect_crystal_r2SCAN": {"space_group": "Fm-3m (225)", "unstrained_cell_to_which_the_indices_refer": {"a_ang": 3.845, "b_ang": 3.845, "c_ang": 3.845, "alpha": 90.0, "beta": 90.0, "gamma": 90.0}, "bulk_modulus_at_fixed_shape_and_sites_GPa": 377}, "structures_r2SCAN": {"about": "The atoms are those nearest the guest, in Å from it, with z along the fault's normal.", "cell_ang": [[8.157, -4.709, 0.0], [0.0, 9.419, 0.0], [0.0, 0.0, 24.431]], "at_a_height_of_-1.12_ang": ["Mn 0.000 0.000 0.000", "Ir 1.352 2.351 -0.020", "Ir 2.711 -0.005 -0.020", "Ir -1.360 -2.346 -0.020", "Ir 1.360 -2.346 -0.020", "Ir -2.711 -0.005 -0.020", "Ir -1.352 2.351 -0.020", "Ir 1.365 0.788 2.210", "Ir 0.000 -1.576 2.210", "Ir -1.365 0.788 2.210", "Ir 1.355 0.782 -2.226", "Ir 0.000 -1.565 -2.226", "Ir -1.355 0.782 -2.226", "Ir -2.713 -1.566 2.218", "Ir 2.713 -1.566 2.218", "Ir 0.000 3.133 2.218", "Ir -2.709 -1.564 -2.227", "Ir 2.709 -1.564 -2.227", "Ir 0.000 3.128 -2.227", "Ir 0.000 0.000 4.417", "Ir -4.077 -2.354 -0.020", "Ir 0.000 4.707 -0.020", "Ir 4.077 -2.354 -0.020", "Ir 2.717 3.138 2.222", "Ir 4.077 0.784 2.222", "Ir -1.359 -3.923 2.222", "Ir 1.359 -3.923 2.222", "Ir -4.077 0.784 2.222", "Ir -2.717 3.138 2.222", "Ir 2.720 3.136 -2.230"], "at_the_reference": ["Mn 0.000 0.000 0.000", "Ir 1.353 2.344 0.000", "Ir 2.706 0.000 0.000", "Ir -1.353 -2.344 0.000", "Ir 1.353 -2.344 0.000", "Ir -2.706 0.000 0.000", "Ir -1.353 2.344 0.000", "Ir 1.355 0.782 -2.216", "Ir -1.355 -0.782 2.216", "Ir 1.355 -0.782 2.216", "Ir 0.000 -1.565 -2.216", "Ir 0.000 1.565 2.216", "Ir -1.355 0.782 -2.216", "Ir 2.713 1.566 2.212", "Ir -2.713 -1.566 -2.212", "Ir 0.000 -3.133 2.212", "Ir 2.713 -1.566 -2.212", "Ir -2.713 1.566 2.212", "Ir 0.000 3.133 -2.212", "Ir 1.358 0.784 4.438", "Ir -1.358 -0.784 -4.438", "Ir 0.000 -1.568 4.438", "Ir 1.358 -0.784 -4.438", "Ir -1.358 0.784 4.438", "Ir 0.000 1.568 -4.438", "Ir -4.078 -0.789 2.218", "Ir 2.722 3.137 -2.218", "Ir -2.722 -3.137 2.218", "Ir 4.078 0.789 -2.218", "Ir -1.356 -3.926 -2.218"]}, "notes_on_the_results": {"doubts": ["In PBEsol the largest moments at the main sites are 2.42, 2.59 and 2.41 μB, unlike r²SCAN's, so its energies are of another magnetic state."]}, "run_times": ["r²SCAN relaxation of the perfect crystal, in the DFT code (1 atoms): 14 s on 8 vCPUs (AMD EPYC).", "r²SCAN relaxation of a fault, with single points of it and of the perfect crystal, in the DFT code, in which at least one calculation stopped for want of memory (11 atoms): 489 s on 16 vCPUs (AMD EPYC).", "a search of a guest's sites and forms on the learned potential PET-MAD (132 atoms): 57 s on 16 vCPUs (AMD EPYC).", "r²SCAN runs of the wide cell without a guest, in the DFT code, 2 runs (132 atoms): 121 to 470 s each on 16 vCPUs (AMD EPYC).", "r²SCAN relaxation and single point of a guest at one site, in the DFT code, 5 runs (132 atoms): 1,662 to 3,341 s each on 16 vCPUs (AMD EPYC, Intel Xeon).", "PBEsol search for the perfect crystal's volume, in the DFT code (1 atoms): 5 s on 8 vCPUs (AMD EPYC).", "PBEsol single points on r²SCAN's structures, in the DFT code, 3 runs (132 atoms): 460 to 845 s each on 16 vCPUs (AMD EPYC).", "RPBE search for the perfect crystal's volume, in the DFT code (1 atoms): 4 s on 8 vCPUs (AMD EPYC).", "RPBE single points on r²SCAN's structures, in the DFT code, 3 runs (132 atoms): 389 to 875 s each on 16 vCPUs (AMD EPYC, Intel Xeon)."]}